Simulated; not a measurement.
{"formula": "V4GaPN2", "space_group": "P-6m2", "property": "magnetic ordering temperature, exchange couplings and magnons", "method": {"name": "r²SCAN linear response, with a classical Monte Carlo", "program": "The DFT code and UppASD 6.0.2"}, "notes": ["The spins are turned slightly, with all the electrons free to relax, and the energy is mapped on E = −Σ J e·e over pairs of unit vectors, so a positive J favours parallel spins.", "The model leaves out anisotropy, which can hold a collinear order against a small gain.", "The Curie–Weiss temperature is much rougher than an ordering temperature, and can have the wrong sign where couplings compete.", "A coupling's neighbours are the number of such pairs that an atom of its first site has, on average.", "An element's sites are numbered as they come in the structure.", "The remaining notes are on the crystal's structure and ground state.", "r²SCAN can give a metal moments that are too large, or that the real one lacks, and can choose the wrong order."], "caution": "Some of these results are doubtful; see the notes after them.", "structure": {"cell": {"a": 2.974, "c": 11.824}, "sites": [["V", "2g", 0, 0, 0.3585], ["V", "2h", "1/3", "2/3", 0.1787], ["Ga", "1a", 0, 0, 0], ["P", "1d", "1/3", "2/3", 0.5], ["N", "2i", "2/3", "1/3", 0.2635]], "relaxed_in": "r²SCAN", "starting_structure": "a calculated one from the Open Quantum Materials Database"}, "values": {"neel_temperature_K": null, "mean_field_temperature_K": null, "curie_weiss_temperature_K": 56, "model_keeps_the_order": false, "magnon_bandwidth_meV": null, "mean_spins_by_hirshfeld_partitioning_μB": {"V2": 0.83}, "chief_couplings": [{"pair": "V2–V2", "distance_Å": 2.97, "neighbours": 2, "spins": "parallel", "J_meV": 1.3}, {"pair": "V2–V2", "distance_Å": 2.97, "neighbours": 4, "spins": "opposed", "J_meV": -0.9}, {"pair": "V2–V2", "distance_Å": 4.23, "neighbours": 1, "spins": "parallel", "J_meV": 27.6}, {"pair": "V2–V2", "distance_Å": 5.15, "neighbours": 6, "spins": "67% opposed", "J_meV": 0.36}, {"pair": "V2–V2", "distance_Å": 5.17, "neighbours": 6, "spins": "67% opposed", "J_meV": -1.8}, {"pair": "V2–V2", "distance_Å": 5.95, "neighbours": 2, "spins": "parallel", "J_meV": -1.3}, {"pair": "V2–V2", "distance_Å": 5.95, "neighbours": 4, "spins": "parallel", "J_meV": -0.7}, {"pair": "V2–V2", "distance_Å": 7.6, "neighbours": 1, "spins": "parallel", "J_meV": 1.7}, {"pair": "V2–V2", "distance_Å": 7.87, "neighbours": 12, "spins": "67% opposed", "J_meV": 0.4}, {"pair": "V2–V2", "distance_Å": 9.18, "neighbours": 6, "spins": "67% opposed", "J_meV": -0.7}]}, "ground_state": {"method": "r²SCAN", "program": "dft", "energy_above_hull_meV_per_atom": 101, "magnetic_order": "antiferromagnetic"}, "notes_on_the_results": {"notes": ["In this calculation it is a metal. The spins of V2 are given the atoms' own moments, by Hirshfeld's partitioning, since the DFT code's figure for the moment that turns with each is much smaller, or of the other sign. The magnons depend on that choice, and are rough.", "All of one atom's couplings add up to: V2 +35.4 meV. In such a sum each counts as positive where it favours this order. The model fades them out between 12 and 24 Å, and each sum is of the faded ones, though the chief couplings are given whole. Pairs that the crystal's symmetry relates have different couplings in this order, which no Heisenberg model on a rigid lattice would give. The couplings are therefore averaged, and then add up to: V2 +28.9 meV. In the model, parallel spins lie 7.3 meV per spin above this order, with the structure held.", "Cooled in UppASD, the model ends in a spiral or canted state, 4.4 meV per spin below this order. That gain is 23.5% of the cooled state's energy. In that state the V2–V2 pairs at 5.95 Å that are parallel in this order have a mean cosine of −0.33, and the V2–V2 pairs at 7.30 Å that are parallel in this order have a mean cosine of −0.33. That is for the averaged couplings. With those that were calculated, a small turn lowers this order's energy markedly, so a canted state or another order may lie lower.", "In a classical Monte Carlo (UppASD) the cooled state orders at 39 K, against 146 K in mean field. Since that state isn't the collinear order that was calculated, neither of its temperatures is given as a value. Couplings from small turns may not hold so far from the calculated order, so they suggest only that turning some spins would lower it. Moments this small change their size as they turn, which the model leaves out, so the temperatures may be wrong by a factor of two or more.", "The response is on a k-mesh of 648 points, with a smearing of 0.1 eV.", "A metal's distant couplings converge slowly. In our test on 142 metals of up to 16 atoms, by the force theorem, a k-mesh 1.5 times as fine, with the couplings faded out by 36 Å, changed the mean-field temperature by a median 1%. It changed those stiffnesses and magnon speeds that we would give as values by a median 3%, and one in ten by over 14%, and it reversed the order's stability against small turns in 9 of the metals.", "The remaining notes are on the crystal's structure and ground state.", "In its magnetic order, a distortion shifts atoms by up to 0.01 Å, which is averaged out in the structure that is given."]}, "run_times": {"this_property": ["r²SCAN single point (16 atoms, 100 k-points, spin-polarised, light settings): 20 s on 4 vCPUs (AMD EPYC).", "r²SCAN single point with exchange couplings (16 atoms, 648 k-points, spin-polarised): 35 min on 60 vCPUs (Intel Xeon).", "UppASD, classical Heisenberg Monte Carlo temperature scan with the model's ground state (4 spins and 2,560 couplings per cell, supercells of some thousands of spins): 8.8 min on 4 vCPUs (AMD EPYC).", "Together these used 35 vCPU-hours."]}}